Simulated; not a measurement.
{"material": "amorphous SiO₂/largely crystalline HfO₂ with an oxide layer of 50% Sr and 50% Zr, at 10.9×10¹⁴ cations/cm²", "family": "thinner and thicker dipole layers between amorphous silica and largely crystalline hafnia", "design": {"dopant": "Zr", "codopant": "Sr", "share": 50, "cations": 12}, "added_cations_1e14_per_cm2": {"Sr": 5.44, "Zr": 5.44}, "method": "Learned potentials made this structure. NEP89 quenched the two films, and PET-MAD relaxed them, and then, with every mass set to 25 u, melted the middle of the stack at 5000 K, held it at 3200 K for 4.5 ps, cooled it to 1400 K in 9 ps and then to 100 K, and relaxed it. r²SCAN at 500 eV (PAW, Γ point, dipole correction) then relaxed it for up to 12 steps, towards 0.12 eV/Å. Atoms tagged 0 stayed where the potentials put them, and those tagged 2 moved as one body. The undoped stacks' and crystalline oxides' values were calculated beforehand in the DFT code, with the same PAW files. A threshold shift is the vacuum step of a blank, which is the same stack with a layer of HfO₂, less this stack's. The blank's layer has as many cations as this one. What HSE06 adds to the blank is taken from a blank with eight. No cell was tested for whether bonds still join the silica to the hafnia.", "check_against_measurements": "At this dose the method failed its check. With La, Al and Y, mean shifts from the blank were 0.37 V off, where predicting no shift gives 0.29, though the three came out in the measured order. From the stack with no layer, which wasn't the check's zero, they were 0.20 V off. The measured values were interpolated or scaled from other doses, and the other elements and quantities are unchecked at this one. Measured with Sr alone, in other stacks: the most negative of five caps of unknown dose (Kirsch et al., Applied Physics Letters, 2008), whose shifts were 0.25 to 0.6 V in size (Sivasubramani et al., VLSI Symposium 2007). No measured shift was compared for Zr.", "limits": "There is no silicon channel, gate metal or fixed charge, and the layer was put at the interface by hand. The potentials have no explicit long-range electrostatics. PET-MAD's energies favour large dipoles more than r²SCAN's do, so it probably exaggerates differences between layers. The slab's free faces can set its gap. The melt's height is fixed by an assumed volume for each oxide, which the added thickness mostly repeats.", "note": "This is one small glass. Its step scatters from glass to glass by 0.6 to 1.2 V, depending on the layer, so only the mean of many is a prediction. A state's shares are as the DFT code divides it among the atoms, and another division would give other shares.", "zero_of_the_shifts": "The blank only adds HfO₂ to HfO₂, which should shift nothing, yet its vacuum step lies 0.41 ± 0.05 V from that of the stack with no layer, for an unknown cause. So the zero of these shifts is unsure by about that much, and those from the blank were mostly more negative than the measured ones.", "threshold_shift_of_all_cells_V": {"mean": -0.906, "standard_error": 0.074, "cells": 127, "mean_from_the_stack_with_no_layer": -0.501}, "r2SCAN": {"vacuum_step_hafnia_less_silica_eV": -0.169, "slab_gap_eV": 3.947, "highest_filled_state_shares": {"O": 0.96, "Si": 0.0, "Hf": 0.04, "Zr": 0.0, "Sr": 0.0}, "lowest_empty_state_shares": {"O": 0.67, "Si": 0.18, "Hf": 0.01, "Zr": 0.05, "Sr": 0.09}, "threshold_shift_V": -1.635, "largest_force_left_eV_per_angstrom": 0.064, "dopants": {"Sr": {"effective_coordination_number": 4.73, "oxygen_bond_angstrom": 2.488, "share_of_its_oxygens_on_Si": 0.62, "share_of_its_oxygens_on_Hf": 0.38}, "Zr": {"effective_coordination_number": 5.19, "oxygen_bond_angstrom": 2.077, "share_of_its_oxygens_on_Si": 0.46, "share_of_its_oxygens_on_Hf": 0.57}}, "Si_O_Si_bridges": 39, "oxygens_on_one_Si": 18, "O_O_bonds": 0}, "structure_from_the_learned_potentials": {"cell_angstrom": [10.5, 10.5, 31.0], "elements": "O O Si O O O O O O Si Si O Si Si Si O O O Si O O O Si O O O Si Si O O Si O O O Si O Si O O Si O O O O O Si O Si O Si Si O O Si Si Si O O O O O Si O O O O Si Si O O O O Hf Hf O Hf O O Hf O Hf O O Hf Hf O Hf O Hf O O O O O O Hf O O O O O Hf O Hf O O Hf Hf O O Hf O O O O O O O O O Hf O O O O Hf O O Hf Hf Hf O O Hf O Hf Hf O O O O O Hf O O O Zr O Zr O Zr Zr Sr O Sr O Sr O Sr O O Zr O Zr O Sr O O Sr O O O O O", "tags": "100001000111110101000100000111101001000111011101100111001001000100101010111212121111222121222211111122111121212122212122121122121111222222221122111111111111111111111111111111", "positions_angstrom": [[5.22, 4.372, 10.411], [2.27, 1.735, 8.64], [4.449, 5.534, 6.442], [8.019, 7.15, 5.45], [8.524, 3.012, 6.674], [9.005, 3.03, 11.28], [5.318, 6.712, 5.701], [0.569, 9.319, 8.89], [6.514, 10.289, 7.94], [2.779, 0.741, 9.83], [1.217, 7.315, 12.656], [5.869, 8.648, 9.967], [1.85, 1.201, 14.813], [0.848, 10.409, 12.199], [6.81, 8.898, 8.757], [9.779, 10.37, 12.57], [5.598, 1.404, 6.077], [8.372, 9.027, 9.398], [6.651, 0.181, 6.342], [6.735, 7.722, 7.647], [9.37, 0.597, 8.093], [1.503, 1.004, 13.193], [8.494, 4.187, 7.787], [1.124, 5.967, 8.565], [9.398, 8.479, 7.14], [2.342, 7.92, 7.418], [1.857, 1.486, 7.052], [9.817, 3.986, 10.337], [4.032, 1.274, 10.75], [10.306, 6.789, 13.106], [7.75, 2.72, 12.302], [7.057, 4.287, 8.487], [5.944, 6.457, 11.948], [2.818, 5.676, 6.348], [5.484, 4.293, 8.832], [7.487, 6.211, 14.656], [4.62, 2.615, 6.575], [8.17, 0.663, 5.905], [8.886, 5.684, 7.37], [2.779, 6.598, 15.215], [1.476, 8.907, 12.342], [4.217, 5.887, 15.42], [1.88, 10.378, 6.82], [1.518, 5.831, 15.93], [9.695, 5.653, 10.415], [0.828, 5.758, 10.13], [4.791, 5.529, 8.037], [8.769, 8.712, 16.296], [2.69, 7.952, 16.112], [1.972, 9.331, 8.053], [1.638, 6.504, 7.099], [6.949, 4.104, 12.473], [0.979, 4.128, 10.584], [5.592, 4.908, 11.962], [9.27, 1.555, 6.77], [6.573, 7.714, 6.028], [1.672, 6.69, 11.136], [0.367, 1.914, 6.493], [4.869, 4.063, 5.842], [6.707, 1.641, 11.61], [4.868, 2.918, 8.176], [9.285, 6.987, 6.488], [3.149, 9.836, 9.045], [4.683, 1.69, 13.323], [9.59, 3.572, 8.815], [6.321, 9.27, 5.555], [5.22, 1.014, 11.941], [9.541, 9.507, 8.396], [1.48, 0.544, 10.806], [3.066, 2.214, 6.255], [2.466, 6.877, 13.618], [0.346, 6.641, 6.097], [4.244, 7.642, 19.807], [8.239, 5.014, 21.446], [9.984, 0.388, 21.904], [3.052, 0.821, 24.013], [6.702, 3.574, 21.379], [8.301, 9.912, 23.534], [4.855, 4.81, 21.489], [6.55, 7.507, 25.548], [8.362, 6.506, 18.268], [9.477, 4.99, 17.33], [1.602, 3.608, 19.038], [5.944, 4.08, 18.757], [10.051, 6.068, 24.024], [3.047, 4.694, 25.498], [8.305, 3.404, 25.121], [1.214, 0.799, 19.644], [4.803, 8.655, 25.118], [5.159, 5.816, 19.732], [1.303, 7.184, 23.732], [4.8, 1.939, 23.728], [4.802, 7.186, 23.73], [3.049, 9.944, 25.481], [6.92, 2.306, 18.99], [7.806, 1.929, 20.695], [0.366, 0.91, 15.498], [2.96, 8.841, 20.961], [2.3, 1.129, 17.317], [10.061, 5.94, 21.872], [10.05, 7.506, 25.547], [3.052, 6.067, 24.024], [2.987, 0.824, 21.945], [10.164, 3.916, 18.918], [5.677, 8.828, 20.577], [4.505, 3.279, 17.617], [6.551, 6.071, 24.022], [1.367, 10.273, 21.316], [10.055, 2.254, 25.541], [4.935, 0.246, 16.521], [8.302, 8.658, 25.119], [6.54, 6.016, 21.961], [8.306, 4.663, 23.542], [1.306, 1.938, 23.722], [1.297, 9.91, 23.534], [8.345, 0.059, 19.922], [6.554, 9.95, 25.49], [2.388, 6.868, 19.201], [4.807, 9.911, 23.535], [10.056, 4.696, 25.499], [4.699, 10.389, 21.301], [3.052, 2.251, 25.548], [6.494, 0.772, 21.837], [8.852, 8.873, 14.697], [4.797, 4.66, 23.542], [4.801, 3.403, 25.123], [1.286, 9.159, 17.812], [6.552, 4.697, 25.492], [3.224, 9.77, 17.015], [8.733, 9.206, 21.231], [1.201, 6.755, 20.931], [4.45, 8.521, 18.078], [8.3, 7.187, 23.73], [10.053, 0.819, 24.015], [6.551, 2.257, 25.544], [1.302, 8.654, 25.119], [6.551, 0.821, 24.016], [3.054, 7.504, 25.55], [10.051, 9.948, 25.49], [8.303, 1.938, 23.728], [9.767, 2.234, 18.013], [3.096, 5.987, 21.741], [1.304, 3.403, 25.12], [1.302, 4.659, 23.539], [6.569, 5.568, 17.397], [7.083, 0.444, 14.748], [9.027, 0.481, 14.466], [5.258, 9.965, 12.372], [1.184, 7.126, 17.599], [9.756, 7.553, 16.892], [6.076, 6.833, 15.749], [0.328, 0.61, 17.802], [4.558, 3.44, 15.155], [4.345, 4.483, 12.859], [4.253, 8.001, 11.355], [7.38, 8.102, 16.961], [6.496, 10.241, 18.283], [0.209, 8.526, 21.053], [9.702, 5.141, 14.982], [0.045, 6.19, 19.259], [2.916, 10.463, 15.016], [3.161, 2.33, 18.883], [8.557, 2.336, 13.648], [5.203, 10.368, 14.559], [9.334, 3.293, 20.772], [7.94, 7.671, 12.61], [9.04, 10.199, 16.875], [4.286, 0.656, 19.492], [2.617, 3.058, 12.289], [4.372, 3.39, 20.207], [2.328, 2.726, 14.788], [7.936, 4.95, 19.451], [5.428, 8.418, 14.704], [8.304, 7.746, 19.892]]}, "structure_after_r2SCAN": {"cell_angstrom": [10.5, 10.5, 31.0], "elements": "O O Si O O O O O O Si Si O Si Si Si O O O Si O O O Si O O O Si Si O O Si O O O Si O Si O O Si O O O O O Si O Si O Si Si O O Si Si Si O O O O O Si O O O O Si Si O O O O Hf Hf O Hf O O Hf O Hf O O Hf Hf O Hf O Hf O O O O O O Hf O O O O O Hf O Hf O O Hf Hf O O Hf O O O O O O O O O Hf O O O O Hf O O Hf Hf Hf O O Hf O Hf Hf O O O O O Hf O O O Zr O Zr O Zr Zr Sr O Sr O Sr O Sr O O Zr O Zr O Sr O O Sr O O O O O", "tags": "100001000111110101000100000111101001000111011101100111001001000100101010111212121111222121222211111122111121212122212122121122121111222222221122111111111111111111111111111111", "positions_angstrom": [[5.19, 4.373, 10.401], [2.27, 1.735, 8.64], [4.449, 5.534, 6.442], [8.019, 7.15, 5.45], [8.524, 3.012, 6.674], [8.996, 3.114, 11.286], [5.318, 6.712, 5.701], [0.569, 9.319, 8.89], [6.514, 10.289, 7.94], [2.775, 0.749, 9.823], [1.114, 7.437, 12.632], [5.855, 8.661, 9.957], [1.766, 1.384, 14.749], [0.778, 10.542, 12.17], [6.81, 8.898, 8.757], [9.703, 10.554, 12.5], [5.598, 1.404, 6.077], [8.371, 9.026, 9.392], [6.651, 0.181, 6.342], [6.735, 7.722, 7.647], [9.37, 0.597, 8.093], [1.45, 1.16, 13.118], [8.494, 4.187, 7.787], [1.124, 5.967, 8.565], [9.398, 8.479, 7.14], [2.342, 7.92, 7.418], [1.857, 1.486, 7.052], [9.808, 4.044, 10.324], [4.03, 1.336, 10.688], [10.193, 6.893, 13.027], [7.712, 2.837, 12.274], [7.057, 4.287, 8.487], [5.915, 6.545, 11.829], [2.818, 5.676, 6.348], [5.484, 4.293, 8.832], [7.328, 6.364, 14.579], [4.62, 2.615, 6.575], [8.17, 0.663, 5.905], [8.886, 5.684, 7.37], [2.642, 6.77, 15.218], [1.366, 9.028, 12.346], [4.059, 6.02, 15.396], [1.88, 10.378, 6.82], [1.347, 6.051, 15.914], [9.66, 5.706, 10.354], [0.797, 5.83, 10.132], [4.791, 5.529, 8.037], [8.593, 8.918, 16.188], [2.602, 8.136, 16.1], [1.972, 9.331, 8.053], [1.638, 6.504, 7.099], [6.929, 4.227, 12.424], [0.963, 4.208, 10.593], [5.567, 5.006, 11.92], [9.27, 1.555, 6.77], [6.573, 7.714, 6.028], [1.6, 6.816, 11.112], [0.367, 1.914, 6.493], [4.869, 4.063, 5.842], [6.698, 1.756, 11.555], [4.868, 2.918, 8.176], [9.285, 6.987, 6.488], [3.149, 9.836, 9.045], [4.634, 1.799, 13.23], [9.59, 3.572, 8.815], [6.321, 9.27, 5.555], [5.22, 1.11, 11.876], [9.541, 9.507, 8.396], [1.462, 0.581, 10.766], [3.066, 2.214, 6.255], [2.35, 7.013, 13.606], [0.346, 6.641, 6.097], [4.025, 7.955, 19.822], [7.956, 5.375, 21.336], [9.704, 0.748, 21.773], [2.754, 1.209, 23.9], [6.408, 3.934, 21.17], [8.004, 10.3, 23.421], [4.571, 5.119, 21.387], [6.252, 7.895, 25.435], [8.157, 6.78, 18.184], [9.245, 5.233, 17.241], [1.349, 3.891, 18.885], [5.732, 4.342, 18.734], [9.753, 6.456, 23.911], [2.75, 5.082, 25.385], [8.007, 3.792, 25.008], [1.022, 1.085, 19.494], [4.505, 9.043, 25.005], [4.899, 6.12, 19.643], [1.005, 7.572, 23.619], [4.502, 2.327, 23.614], [4.504, 7.574, 23.617], [2.752, 10.332, 25.368], [6.739, 2.584, 18.906], [7.579, 2.226, 20.636], [0.254, 1.139, 15.387], [2.754, 9.251, 20.912], [2.144, 1.392, 17.163], [9.746, 6.328, 21.772], [9.752, 7.894, 25.434], [2.754, 6.455, 23.911], [2.706, 1.23, 21.822], [9.903, 4.153, 18.818], [5.455, 9.173, 20.551], [4.324, 3.524, 17.562], [6.253, 6.459, 23.908], [1.118, 10.63, 21.215], [9.758, 2.642, 25.428], [4.81, 0.431, 16.42], [8.004, 9.046, 25.006], [6.247, 6.356, 21.852], [8.009, 5.051, 23.428], [1.008, 2.326, 23.609], [0.999, 10.298, 23.421], [8.057, 0.335, 19.864], [6.256, 10.338, 25.377], [2.151, 7.259, 19.171], [4.509, 10.299, 23.422], [9.758, 5.084, 25.386], [4.414, 10.739, 21.2], [2.754, 2.639, 25.435], [6.188, 1.176, 21.742], [8.732, 9.014, 14.589], [4.499, 5.048, 23.429], [4.503, 3.791, 25.01], [1.102, 9.434, 17.663], [6.254, 5.085, 25.379], [3.074, 10.01, 16.976], [8.498, 9.506, 21.164], [0.915, 7.072, 20.85], [4.275, 8.793, 18.079], [8.002, 7.575, 23.617], [9.756, 1.207, 23.902], [6.254, 2.645, 25.431], [1.004, 9.042, 25.006], [6.254, 1.209, 23.903], [2.756, 7.892, 25.437], [9.753, 10.336, 25.376], [8.005, 2.326, 23.615], [9.553, 2.461, 17.91], [2.835, 6.372, 21.636], [1.006, 3.791, 25.007], [1.004, 5.047, 23.426], [6.359, 5.814, 17.329], [6.962, 0.554, 14.635], [8.914, 0.62, 14.404], [5.27, 10.068, 12.292], [1.0, 7.389, 17.537], [9.574, 7.797, 16.836], [5.91, 6.996, 15.66], [0.17, 0.878, 17.642], [4.51, 3.586, 15.144], [4.324, 4.634, 12.837], [4.211, 8.095, 11.418], [7.186, 8.348, 16.836], [6.287, 10.463, 18.244], [-0.022, 8.869, 20.946], [9.535, 5.295, 14.926], [-0.172, 6.462, 19.16], [2.786, 10.61, 14.946], [2.923, 2.62, 18.788], [8.464, 2.493, 13.653], [5.077, 10.496, 14.486], [9.076, 3.621, 20.708], [7.832, 7.832, 12.53], [8.886, 10.428, 16.702], [4.043, 0.928, 19.342], [2.648, 3.155, 12.227], [4.074, 3.69, 20.119], [2.29, 2.893, 14.682], [7.734, 5.232, 19.345], [5.226, 8.534, 14.549], [8.08, 8.026, 19.81]]}, "run_times": ["melt and quench of 2 cells with the learned potential PET-MAD, 64 runs (174 atoms): 2,868 to 5,263 s each on 4 vCPUs (AMD EPYC, Intel Xeon).", "r²SCAN relaxation, 127 runs (174 atoms): 126 to 1,047 s each on 16 vCPUs (AMD EPYC, Intel Xeon).", "HSE06 single point, 4 runs (174 atoms): 421 to 773 s each on 16 vCPUs (AMD EPYC)."]}